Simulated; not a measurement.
{"film": "amorphous InGaZnO₄", "defect": "one added H", "method": "Plane-wave PAW DFT in VASP 6.6.1, with the potentials In_d, Ga_d_GW, Zn, O and H, at 450 eV, in a periodic amorphous cell of about 72 metal atoms, made self-consistent at the one k-point (¼, ¼, ¼). Each run begins with a rough one in PBEsol, which in a charged cell gives a BRMIX warning, as it starts from neutral atoms. Every run is a single point at a structure that r²SCAN relaxed in our DFT code, in a cell that a learned potential had quenched. A defect's structure is a minimum from a search about one site. It needn't be the lowest there, nor its charge the stable one. The cell has one defect for about 100 O, and a uniform background cancels any charge. Its O are matched to the perfect film's by the least movement, which also names any vacant site, and a distance from the defect is from the nearest of that site and its H. r²SCAN and LAK are meta-GGAs, and HSE06 is a screened hybrid. A quadrupole coupling, as NMR sees it, is C_Q = eQV_zz/h, where V_zz is the largest principal value in size of the electric field gradient at the nucleus, with the atoms at rest and no spin. η is that tensor's asymmetry, from 0 to 1, and near 1 the sign of C_Q means little. Q is 2.85783 for ²H, −25.58 for ¹⁷O, 772 for ¹¹⁵In, 107 for ⁷¹Ga and 122 for ⁶⁷Zn, in mb (Pyykkö, Mol. Phys. 116, 1328, 2018), the last good to 8%. The cores are frozen, so their polarisation is left out. The atoms described are any H, any hydroxyl's O, the nearest metal to any H on metal and, where electrons are trapped, the nearby metal or pair of metals whose spheres gain most s electrons in r²SCAN. Beside an H, those must also match the metals that hold the electrons in our DFT code. If that leaves no O or no metal, the most changed one is added, which is that within 4 Å whose 1s level the defect moves most, up or down. In, Ga and Zn count as bonded to O within 2.65, 2.35 and 2.5 Å, and to H within 2.45, 2.2 and 2.25, and H to O within 1.3.", "film's_making": "The film is modelled by 8 cubic, periodic and stoichiometric cells of 168 atoms, with no surface and no hydrogen of their own. A learned potential cooled each from a melt, at 10 K/ps from 1,900 to 700 K, at no pressure. r²SCAN relaxed the cells to zero pressure, though a cube keeps a shear stress of about 1 GPa, and aged them: it put a vacancy (neutral, and +2) or a proton at each O, or a hydride beside each metal atom, relaxed, undid that and relaxed again, and kept any form that was over 0.04 eV lower with no O–O or metal–metal bond. A wider search can still find lower ones. A sputtered or ALD film isn't made so, and its structure may differ.", "known_errors": "Against PySCF's r²SCAN with all electrons in 11 small molecules, the gradients at In, Ga and Zn were on average 10 to 12% too small with the usual potentials, and 2 to 4% with semicore ones, which free the next s and p shells. With either they were about 4% too small at O, and 3% too large at H. In four cells of amorphous InGaZnO₄, semicore potentials raised In's by 10%, Ga's by 9% and Zn's by 4%. No value here is corrected for that. In five defects' cells with the usual potentials, a cutoff of 600 eV or four k-points moved an element's in r²SCAN by under 1% on average. No larger cell was tried, and no second code has repeated a film.", "lab_check": "Against seven measured couplings of Zn, Ga and O in crystalline oxides and hydroxides, r²SCAN's median miss was 20%, which misses our bar of 15%, LAK's 20% and HSE06's 18%. r²SCAN's were 20 to 26% too small at three Ga, 43% at the one Zn, and up to 17% too large at three O. With semicore potentials, which we tried afterwards, its median miss was 18%. We found none at In or H, or in a film.", "series": "Quadrupole couplings: added H atoms in amorphous InGaZnO₄", "cell": {"name": "cell 1, site 97", "atoms_with_no_defect": "In24 Ga24 Zn24 O96", "side_Å": 12.93, "film's_density_g/cm³": 5.84}, "charge": "−1", "hydrogen_is": "H on metal", "atoms_within_4_Å_of_the_defect_or_described_below,_by_their_numbers_in_this_cell,_xyz_in_Å": "H 168: 0.00 0.00 0.00; Zn 66: -0.90 -0.25 -1.28; Zn 55: 0.59 1.54 0.55; O 90: 2.31 0.71 -0.07; Ga 45: 2.21 -1.13 0.05; O 153: -2.01 -1.59 -0.12; O 135: 1.00 -2.32 0.77; Ga 32: -0.44 -2.74 -0.28; O 116: -0.93 2.64 0.05; O 97: -0.11 -2.01 -2.02; O 114: -1.76 0.89 2.30; O 123: 1.14 1.54 2.37; O 149: -1.86 0.87 -2.40; In 21: -3.08 -0.53 1.54; Ga 24: -2.28 2.36 1.24; O 150: 1.07 1.11 -3.20; O 74: 2.71 -1.58 -1.68; In 20: 2.62 1.77 -1.84; In 5: -0.19 0.53 3.66; O 161: 1.67 3.32 -0.60; O 132: 1.29 -0.95 3.47; O 84: -3.62 1.27 0.44; Ga 33: -0.70 1.83 -3.45", "about_this_form": ["This form came from a search for H on metal, which usually isn't the lowest at this charge: in r²SCAN a hydroxyl beside a metal–metal bond is often lower.", "The film doesn't go back once this defect is undone, so its changes include a lasting rearrangement."], "nuclei": [{"nucleus": "²H of atom 168", "is": "an H on metal", "neighbours_(and_how_many_O_each_metal_has)": "Zn at 1.59 Å (3 O), Zn at 1.74 Å (4 O); nearest O at 2.42 and 2.57 Å", "C_Q_MHz": {"r²SCAN": 0.071, "LAK": 0.073, "HSE06": 0.072}, "η": {"r²SCAN": 0.33, "LAK": 0.34, "HSE06": 0.34}}, {"nucleus": "¹⁷O of atom 90", "is": "the most changed O within 4 Å", "neighbours_(and_how_many_O_each_metal_has)": "Ga at 1.85 Å (4 O), Zn at 2.00 Å (4 O), In at 2.09 Å (6 O), Zn at 2.14 Å (5 O)", "from_the_defect_Å": 2.42, "in_the_perfect_film": "Ga at 1.86 Å (4 O), Zn at 1.97 Å (4 O), Zn at 2.03 Å (4 O), In at 2.25 Å (6 O)", "moved_from_there_Å": 1.4, "in_the_perfect_film_in_r²SCAN": {"C_Q_MHz": 2.65, "η": 0.25}, "C_Q_MHz": {"r²SCAN": -2.37, "LAK": -2.25, "HSE06": -2.56}, "η": {"r²SCAN": 0.28, "LAK": 0.3, "HSE06": 0.25}}, {"nucleus": "⁶⁷Zn of atom 66", "is": "the nearest metal to an H on metal", "neighbours": "O at 1.86, 2.07 and 2.10 Å; H at 1.59 Å; nearest metal Ga at 2.72 Å", "from_the_defect_Å": 1.59, "in_the_perfect_film": "O at 1.86, 2.01, 2.03 and 2.12 Å; nearest metal Ga at 2.77 Å", "moved_from_there_Å": 0.25, "in_the_perfect_film_in_r²SCAN": {"C_Q_MHz": -26.6, "η": 0.8}, "C_Q_MHz": {"r²SCAN": -31.6, "LAK": -32.0, "HSE06": -33.0}, "η": {"r²SCAN": 0.84, "LAK": 0.85, "HSE06": 0.81}}], "other_atoms_within_4_Å": {"columns": "the atom (and its neighbours), its distance from the defect in Å, C_Q in MHz in the perfect film in r²SCAN, the same here in r²SCAN, LAK and HSE06, and η here in r²SCAN", "rows": ["Zn 55 (4 O and 1 H, was 4 O) 1.74 32.7 27.0 27.2 27.4 0.64", "Ga 45 (4 O) 2.48 12.3 16.4 16.5 16.9 0.78", "O 153 (InGa2Zn) 2.57 2.40 2.64 2.52 2.81 0.43", "O 135 (InGa2) 2.64 5.31 5.77 5.33 6.01 0.28", "Ga 32 (4 O) 2.79 24.6 25.3 25.3 26.4 0.54", "O 116 (InGaZn) 2.80 4.14 4.74 4.43 4.92 0.64", "O 97 (InGa2Zn) 2.85 -3.00 -3.04 -2.97 -3.13 0.57", "O 114 (In2Ga) 3.03 4.97 5.50 5.07 5.76 0.31", "O 123 (InGaZn) 3.05 2.78 3.78 3.54 3.94 0.18", "O 149 (InGaZn) 3.16 5.58 5.33 5.01 5.54 0.39", "In 21 (5 O) 3.48 318 323 318 339 0.62", "Ga 24 (4 O) 3.51 18.8 17.9 17.9 18.6 0.27", "O 150 (InGa2) 3.55 5.50 5.41 5.07 5.62 0.27", "O 74 (Ga3) 3.56 5.37 5.73 5.41 5.92 0.19", "In 20 (6 O) 3.66 158 145 145 151 0.31", "In 5 (5 O) 3.71 -164 187 184 197 0.31", "O 161 (In2GaZn) 3.77 2.57 3.32 3.22 3.44 0.59", "O 132 (In2Ga) 3.82 5.63 5.54 5.15 5.78 0.59", "O 84 (In2GaZn) 3.86 1.53 1.49 1.44 1.60 0.80", "Ga 33 (4 O) 3.97 14.4 14.2 14.3 14.8 0.18"]}, "run_times": ["r²SCAN ground state, with core levels and field gradients, in VASP, 2 runs (168 to 169 atoms): 478 to 577 s each on 16 vCPUs (AMD EPYC, Intel Xeon).", "LAK ground state, with core levels and field gradients, in VASP (169 atoms): 1,203 s on 16 vCPUs (Intel Xeon).", "HSE06 ground state, with core levels and field gradients, in VASP (169 atoms): 4,114 s on 16 vCPUs (AMD EPYC)."]}